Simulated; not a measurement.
{"material": "amorphous Co₆₀Fe₂₁Nb₁₂Ta₇", "nominal_atomic_percent": {"Co": 60.0, "Fe": 21.0, "Nb": 12.0, "Ta": 7.0}, "how_its_cells_were_made": "The learned potential PET-OMat-S 1.0 cooled 4 melts of about 100 atoms (starting temperature 1700 to 1900 K) at 15 to 120 K/ps, with its pressure corrected to DFT's, to 45% of their starting temperature, and then to 300 K in a few ps. VASP, in r²SCAN at one k-point, with collinear spin from a ferromagnetic start, then relaxed each glass's atoms and volume at 0 K. So fast a quench leaves more disorder than a real glass has, and the composition may really crystallise or unmix.", "cell": "Number 2 of 3. One cell's values scatter about the glass's.", "atoms_in_the_cell": {"Co": 59, "Fe": 21, "Nb": 12, "Ta": 7}, "structure": {"method": "A learned potential's quench, relaxed in r²SCAN by VASP.", "cubic_cell_side_angstrom": 10.731, "positions_angstrom": {"Co": [[7.07, 9.54, 8.73], [9.32, 1.84, 7.18], [4.25, 7.03, 3.62], [7.76, 7.88, 7.0], [7.09, 4.32, 1.7], [2.56, 5.36, 8.16], [7.39, 3.74, 3.99], [8.99, 0.83, 9.32], [10.25, 8.86, 1.37], [4.11, 5.82, 10.21], [8.83, 5.08, 10.0], [5.82, 4.97, 6.0], [1.94, 10.12, 4.22], [1.41, 10.58, 1.69], [9.65, 3.65, 5.3], [4.35, 3.17, 9.86], [8.78, 10.24, 5.89], [6.11, 2.52, 0.55], [2.57, 2.99, 8.22], [1.53, 1.54, 3.26], [10.72, 1.37, 5.32], [7.85, 7.37, 9.34], [0.57, 2.01, 0.96], [5.02, 2.5, 7.58], [5.61, 7.25, 8.25], [7.48, 3.36, 6.51], [5.57, 0.12, 1.65], [9.53, 0.5, 1.3], [9.96, 7.95, 5.89], [5.98, 7.14, 5.25], [7.31, 5.51, 7.95], [0.56, 9.94, 6.2], [0.51, 5.49, 3.47], [2.05, 1.33, 10.02], [1.36, 8.18, 2.76], [7.04, 6.28, 3.35], [4.7, 9.65, 8.42], [0.3, 5.15, 9.04], [7.67, 1.48, 2.48], [6.03, 8.41, 2.85], [7.33, 0.53, 0.11], [8.22, 1.63, 4.92], [3.52, 10.13, 10.61], [1.76, 6.58, 10.05], [0.67, 3.18, 7.01], [4.45, 4.17, 1.36], [7.79, 8.51, 4.64], [9.09, 5.11, 2.95], [1.72, 9.64, 8.88], [2.66, 5.42, 4.28], [3.98, 0.69, 3.74], [4.25, 9.09, 4.7], [3.42, 3.12, 3.7], [1.21, 3.46, 4.67], [1.14, 7.58, 7.67], [5.57, 2.41, 2.77], [10.28, 4.2, 0.93], [4.69, 0.35, 6.13], [9.35, 4.19, 7.66]], "Fe": [[3.43, 7.88, 9.19], [0.12, 6.4, 1.22], [1.71, 3.82, 2.28], [3.32, 4.11, 6.11], [9.55, 6.57, 7.89], [5.91, 9.09, 6.48], [5.41, 6.4, 1.6], [1.73, 8.6, 0.39], [1.46, 7.83, 5.02], [3.46, 0.85, 8.26], [6.4, 5.35, 10.26], [8.61, 2.64, 0.51], [10.44, 2.74, 9.43], [7.85, 9.64, 2.08], [8.6, 9.32, 10.52], [0.77, 0.9, 7.92], [0.17, 10.54, 10.29], [5.1, 4.81, 3.67], [4.94, 4.81, 8.17], [5.33, 0.83, 9.78], [10.36, 7.67, 9.96]], "Nb": [[5.79, 8.67, 0.04], [3.71, 6.71, 6.35], [0.69, 5.57, 6.16], [2.72, 6.25, 1.73], [3.67, 9.31, 2.28], [2.06, 4.01, 10.55], [10.03, 10.31, 3.67], [2.54, 1.54, 5.8], [9.68, 9.37, 8.08], [6.91, 0.77, 7.21], [8.14, 6.9, 1.1], [6.45, 10.62, 4.18]], "Ta": [[9.86, 2.64, 3.03], [7.24, 3.05, 9.02], [5.43, 2.5, 5.19], [3.48, 1.69, 1.38], [2.92, 9.37, 6.7], [9.69, 7.51, 3.5], [8.35, 5.75, 5.54]]}}, "density": {"method": "The volume that VASP's r²SCAN gave after the learned potential's quench.", "known_error": "Against 31 measured amorphous metals it was 3% high on average, and its root-mean-square error in a change was 9%.", "g_per_cm3": 9.45}}